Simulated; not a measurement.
{"step": "CH3N(C)CH2* → CH3N(C)CH* + H*", "face": "Rh(111)", "about": "Part of a network of reactions for the thermal atomic layer deposition of Rh on itself. The slab was cut from the crystal at rev-vdW-DF2's lattice (a = 3.811 Å), and is 6.6 Å thick, with its lowest 50% of atoms held. In rev-vdW-DF2's tests of this slab with Cl, CO and an adatom, a finer k-mesh than the energies' moved an energy of adsorption by up to 0.01 eV (0.6%), a wider cell (where the site was the same) by 0.04 eV (2.1%), and more held layers by 0.06 eV (3.0%), where the percentages are of those energies' mean size. The clean slab has no moment in rev-vdW-DF2, but r²SCAN+rVV10 has a magnetic state that is 3 meV an atom lower, which isn't used.", "method": "Plane-wave PAW DFT in our DFT code. rev-vdW-DF2 made the structures and vibrations, from starts that learned potentials proposed, and r²SCAN+rVV10, optB88-vdW and RPBE are single points on those structures. optB88-vdW is close kin to rev-vdW-DF2, so their agreement shows little, and RPBE has no dispersion, so it binds large fragments too weakly. A star marks what is adsorbed. Each fragment is alone in its cell on a clean face, where a film that grows is crowded and rough. Energies are electronic, with no zero-point energy unless they say so. The slab is Rh64, with its lowest 32 atoms held, in a cell of 1.01 nm² by 25 Å, with a dipole correction. Its k-mesh is 2×2 shifted for structures and 3×3 shifted for energies, which are extrapolated from a Gaussian smearing of 0.2 eV. Each energy had a search for lower electronic states. rev-vdW-DF2's also tested for a magnet, and the other methods have spin only where it found one. Wavenumbers are with the slab held still, so by the reduced mass the stretch of a bond to one of its atoms is too low, by up to about half where that atom is much the lighter. Reactants and products are each at their lowest found, and apart, from runs that aren't among those timed here. Atoms count as bonded within 1.22 times the sum of their covalent radii plus 0.1 Å, and hollows of different stacking aren't told apart.", "search": "The learned potential PET-MAD began 18 scans and 40 guesses with the bonds half made, and refined the lowest, which it also tried at 24 other places. Another learned potential climbed from 32 copies of the lowest tops. DFT tried 4 of the lowest paths, and a lower one may exist. Moves between sites and conformers are taken to be faster than the step. One calculator jumped between all these structures, which is the likely cause of any warning on its trajectory's energy.", "known_errors": ["Against 15 barriers of small molecules on Ru, Rh, Ir and NiAl, derived from measurements (three are those of functionals that match molecular beams, one of them RPBE), the mean absolute error was 0.41 eV (46% of the mean size) in rev-vdW-DF2, 0.50 (55%) in r²SCAN+rVV10, 0.35 (39%) in optB88-vdW and 0.16 (18%) in RPBE. On average rev-vdW-DF2 put the 7 from the gas 0.56 eV (77%) too low, the 5 splittings on the surface 0.29 eV (31%) too low and the 3 recombinations 0.28 eV (22%) too high. In rev-vdW-DF2, 29 differences between them of over 0.2 eV (0.87 on average) were 58% off, and 86% had the right sign. So rev-vdW-DF2 missed our pass mark (0.2 eV and 25%, with differences under 50% off and 85% right in sign). RPBE met it. Trends between faces are barely tested. No measured case had a halogen, a precursor or a large ligand, or was on Mo or a silicide.", "A random 162 steps were searched again on PET-MAD alone, about three times as hard and from another seed. In rev-vdW-DF2 its top was over 0.1 eV lower (about 14% of a typical barrier) in 24, and that much higher in 11. Only 10 of the lower ones were converged saddles that lead to the products, and those were at most 0.5 eV lower.", "As a test of the program alone, VASP made r²SCAN+rVV10 single points on the same structures for 1099 steps of smaller fragments without spin. Its barriers differed from our DFT code's by a mean 0.004 eV (0.6% of their mean size), and by at most 0.03."], "outcome": "The top is a saddle that was converged on DFT's forces, with a negative curvature along its mode. DFT relaxations from its two sides gave the structures before and after it. Those could stop at 0.05 eV/Å, so either may be a shelf and no true minimum.", "top_above_the_reactants_eV": {"rev-vdW-DF2": 0.79, "r²SCAN+rVV10": 0.82, "optB88-vdW": 0.87, "RPBE": 0.75, "range": "0.12 eV, 15% of their mean size (0.08 eV without RPBE)"}, "reaction_energy_eV": {"rev-vdW-DF2": 0.17, "r²SCAN+rVV10": 0.16, "optB88-vdW": 0.19, "RPBE": 0.06, "range": "0.13 eV, 90% of their mean size (0.03 eV without RPBE)", "signs": "agree"}, "rates": {"about": "By transition-state theory, at kT/h over the highest in free energy of the top and the two sides, with no tunnelling, diffusion or count of equivalent paths. Where two fragments meet, a constant is per site, and is to be multiplied by both coverages. The adsorbate's atoms vibrate harmonically on a rigid slab, with imaginary modes and those under 50 cm⁻¹ raised to that, which understates the entropy of what is loosely bound.", "°C": [200, 300, 400], "forward": {"rev-vdW-DF2_zero_point_change_to_the_top_eV": -0.17, "rev-vdW-DF2_prefactor_over_the_top_at_300_°C_per_s": "3.4e+13", "log10_rate_constant_per_s": {"rev-vdW-DF2": [6.9, 8.1, 9.0], "r²SCAN+rVV10": [6.6, 7.9, 8.8], "optB88-vdW": [6.0, 7.4, 8.4], "RPBE": [7.2, 8.4, 9.2], "range": [1.2, 1.0, 0.8], "range_without_RPBE": [0.9, 0.7, 0.6]}}, "backward": {"rev-vdW-DF2_zero_point_change_to_the_top_eV": -0.02, "rev-vdW-DF2_prefactor_over_the_top_at_300_°C_per_s": "1.2e+13", "log10_rate_constant_per_s": {"rev-vdW-DF2": [6.6, 7.8, 8.6], "r²SCAN+rVV10": [6.3, 7.5, 8.4], "optB88-vdW": [6.0, 7.3, 8.2], "RPBE": [5.8, 7.1, 8.1], "range": [0.8, 0.7, 0.5], "range_without_RPBE": [0.6, 0.5, 0.4]}}}, "in_rev-vdW-DF2": {"apart": {"CH3N(C)CH2*": "C to 3 Rh; N to 1 Rh; C to 1 Rh", "CH3N(C)CH*": "C to 3 Rh; C to 1 Rh", "H*": "H to 3 Rh"}, "along_the_path": {"before": {"eV_against_the_top_on_the_structures_mesh": -0.68, "parting_C3–H4_Å": 1.1, "bonded": "C to 3 Rh; C to 1 Rh"}, "top": {"eV_against_the_top_on_the_structures_mesh": 0.0, "parting_C3–H4_Å": 1.56, "bonded": "C to 3 Rh; C to 2 Rh; H to 1 Rh"}, "after": {"eV_against_the_top_on_the_structures_mesh": -0.61, "parting_C3–H4_Å": 2.99, "bonded": "C to 3 Rh; C to 2 Rh; H to 3 Rh"}}, "at_the_top": {"bonds_to_the_slab_Å": {"C1–Rh(s)": [1.95, 2.0, 2.03], "C3–Rh(s)": [2.13, 2.14], "H4–Rh(s)": [1.63]}, "own_bonds_Å": {"C1–N2": 1.37, "N2–C3": 1.43, "C3–H5": 1.1, "N2–C6": 1.45, "C6–H7": 1.1, "C6–H8": 1.1, "C6–H9": 1.1}, "bader_charge_e": -0.28, "bader_charges_e": {"C1": 0.12, "N2": -1.06, "C3": 0.15, "H4": -0.01, "H5": 0.06, "C6": 0.34, "H7": 0.05, "H8": 0.03, "H9": 0.03}, "work_function_eV": {"clean": 5.43, "with_it": 4.42}, "d_band_centre_of_the_bonded_atoms_when_clean_eV": -1.77, "largest_move_of_a_slab_atom_Å": 0.21, "wavenumbers_cm-1": "798i 61 118 140 199 286 326 371 412 521 577 611 845 930 990 1081 1136 1193 1326 1399 1423 1447 1828 2919 2987 2997 3047", "structure_Å": "C1 0.00 0.00 1.22; N2 -0.60 0.54 2.33; C3 -1.22 1.72 1.81; H4 -2.75 1.44 1.83; H5 -1.25 2.55 2.53; C6 -0.87 -0.11 3.60; H7 -0.15 -0.92 3.74; H8 -1.90 -0.51 3.62; H9 -0.76 0.63 4.41; Rh(s) 1.44 -0.76 0.14; Rh(s) 0.04 1.69 0.09; Rh(s) -1.35 -0.82 -0.01; Rh(s) -2.64 1.61 0.21"}}, "run_times": ["a search for a fragment's poses with the learned potential PET-MAD (73 atoms): 464 s on 16 vCPUs (AMD EPYC).", "a search for a step's saddles with the learned potential PET-MAD (73 atoms): 932 s on 16 vCPUs (AMD EPYC).", "rev-vdW-DF2 search for a saddle and its ends in our DFT code, with the learned potential PET-MAD choosing the steps, 2 runs (73 atoms): 714 to 1,524 s each on 16 vCPUs (AMD EPYC, Intel Xeon).", "rev-vdW-DF2 relaxation of a slab in our DFT code (64 atoms): 27 s on 16 vCPUs (AMD EPYC).", "rev-vdW-DF2 single point on a slab in our DFT code, with a search for lower electronic states, 3 runs (64 to 73 atoms): 18 to 617 s each on 16 vCPUs (AMD EPYC, Intel Xeon).", "r²SCAN+rVV10 single point on a slab in our DFT code, with a search for lower electronic states, 2 runs (64 to 73 atoms): 101 to 192 s each on 16 vCPUs (AMD EPYC).", "optB88-vdW single point on a slab in our DFT code, with a search for lower electronic states, 2 runs (64 to 73 atoms): 40 to 68 s each on 16 vCPUs (AMD EPYC).", "RPBE single point on a slab in our DFT code, with a search for lower electronic states, 2 runs (64 to 73 atoms): 29 to 90 s each on 16 vCPUs (AMD EPYC, Intel Xeon).", "searches for saddles and their ends with a learned potential, and not DFT (73 atoms): 17 s on one shared H100.", "rev-vdW-DF2 force constants of an adsorbate by finite differences in our DFT code, 2 runs (73 atoms): 330 to 544 s each on 16 vCPUs (AMD EPYC, Intel Xeon)."]}